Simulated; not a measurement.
{"formula": "SrAsS3", "space_group": "P1", "property": "electric field gradients and quadrupole couplings", "method": {"name": "r²SCAN+rVV10", "program": "dft", "known_error": "In our tests on 74 crystals, 83 quadrupole couplings of various elements lay typically 10% from the measured ones, and within 25% four times in five, though small ones can be far off."}, "notes": ["The gradients are for atoms at rest. Vzz is the tensor's principal value of largest size. A coupling is the size of eQVzz/h, for the isotope's tabulated quadrupole moment Q (Stone, IAEA, INDC(NDS)-0833, 2021). A site's number counts its element's sites in the structure's order.", "The remaining notes are on the crystal's structure and ground state.", "The gap in r²SCAN+rVV10 is typically 20 to 30% too narrow, by our tests."], "caution": "Some of these results are doubtful; see the notes after them.", "values": {"sites": {"Sr1": {"Vzz_1e21_V_per_m2": 3.37, "asymmetry": 0.85, "isotope": "87Sr", "quadrupole_coupling_size_MHz": 24.9, "highest_NQR_line_MHz": 3.89}, "Sr2": {"Vzz_1e21_V_per_m2": 4.08, "asymmetry": 0.98, "isotope": "87Sr", "quadrupole_coupling_size_MHz": 30.1, "highest_NQR_line_MHz": 4.61}, "As1": {"Vzz_1e21_V_per_m2": -21.0, "asymmetry": 0.79, "Vzz_axis": "at 50° to its shortest bond (to S)", "isotope": "75As", "quadrupole_coupling_size_MHz": 158, "highest_NQR_line_MHz": 86.8}, "As2": {"Vzz_1e21_V_per_m2": -5.68, "asymmetry": 0.85, "Vzz_axis": "at 30° to its shortest bond (to S)", "isotope": "75As", "quadrupole_coupling_size_MHz": 42.7, "highest_NQR_line_MHz": 23.8}, "S1": {"Vzz_1e21_V_per_m2": -19.1, "asymmetry": 0.66, "isotope": "33S", "quadrupole_coupling_size_MHz": 32.0, "highest_NQR_line_MHz": 17.1}, "S2": {"Vzz_1e21_V_per_m2": 17.0, "asymmetry": 0.12, "isotope": "33S", "quadrupole_coupling_size_MHz": 28.5, "highest_NQR_line_MHz": 14.3}, "S3": {"Vzz_1e21_V_per_m2": 21.0, "asymmetry": 0.16, "isotope": "33S", "quadrupole_coupling_size_MHz": 35.2, "highest_NQR_line_MHz": 17.7}, "S4": {"Vzz_1e21_V_per_m2": 15.9, "asymmetry": 0.26, "isotope": "33S", "quadrupole_coupling_size_MHz": 26.8, "highest_NQR_line_MHz": 13.5}, "S5": {"Vzz_1e21_V_per_m2": 22.4, "asymmetry": 0.02, "isotope": "33S", "quadrupole_coupling_size_MHz": 37.6, "highest_NQR_line_MHz": 18.8}, "S6": {"Vzz_1e21_V_per_m2": 23.2, "asymmetry": 0.23, "isotope": "33S", "quadrupole_coupling_size_MHz": 38.9, "highest_NQR_line_MHz": 19.6}}}, "structure": {"cell": {"a": 5.313, "b": 6.958, "c": 8.044, "alpha": 78.35, "beta": 87.35, "gamma": 70.89}, "sites": [["Sr", "1a", 0, 0, 0], ["Sr", "1a", 0.2283, 0.3396, 0.3393], ["As", "1a", 0.0034, 0.7975, 0.4621], ["As", "1a", 0.1028, 0.485, 0.857], ["S", "1a", 0.2461, 0.7445, 0.7213], ["S", "1a", 0.3553, 0.7338, 0.2993], ["S", "1a", 0.4094, 0.2258, 0.0071], ["S", "1a", 0.8179, 0.1335, 0.3674], ["S", "1a", 0.8229, 0.6128, 0.0414], ["S", "1a", 0.9489, 0.3487, 0.6848]], "relaxed_in": "r²SCAN+rVV10", "starting_structure": "a calculated one from the Alexandria database"}, "ground_state": {"method": "r²SCAN+rVV10", "program": "dft", "energy_above_hull_meV_per_atom": 102, "magnetic_order": "none"}, "notes_on_the_results": {"notes": ["By Löwdin's projections, As1's p orbital along the axis of Vzz holds 1.12 electrons, and the two across it 0.83 each on average; As2's p orbital along the axis of Vzz holds 0.92 electrons, and the two across it 0.91 each on average. These counts move charge from anions to cations, so they compare only between sites with like neighbours, and to about 0.03 electron. In our tests such counts followed large changes of a gradient, but not always those of about 10%.", "Where the asymmetry is near 1, Vzz's sign and axis say little.", "The remaining notes are on the crystal's structure and ground state.", "The crystal lies 102 meV per atom above another structure of this formula, one built by analogy with a form of SrPS₃, in space group P2_1/c."]}, "run_times": {"this_property": ["r²SCAN+rVV10 single point with electric field gradients (10 atoms, 140 k-points): 29 s on 16 vCPUs (Intel Xeon).", "r²SCAN+rVV10 single point (10 atoms, 140 k-points): 11 s on 16 vCPUs (AMD EPYC).", "Together these used 11 vCPU-minutes."]}}